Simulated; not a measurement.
{"formula": "WPt9Zn2", "space_group": "P4/mmm", "property": "optical response and colour of a metal", "method": {"name": "r²SCAN", "program": "dft", "known_error": "In our tests on 21 metals, its reflectance near 633 nm missed the measured one by 4 percentage points in the median, but by 19 to 28 in copper, TiN and AuAl₂, and in an earlier test by 38 in VN."}, "notes": ["The spectrum is that of independent particles, without local fields or spin–orbit coupling. The free electrons' damping isn't calculated, but taken as 0.1 eV. The transitions between bands are smeared by 0.1 eV, and their lifetimes, which would smooth peaks and dips, are left out.", "A reflectance is a flat surface's at normal incidence, and the colour is that of its mirror reflection in daylight. They and ε are means over polarisations. The film is free-standing and has that mean ε, and the sunlight is AM1.5G. The sphere is far smaller than the wavelength, and a value for a range is a mean over photon energy.", "The lowest plasmon is taken as the first energy at which ε₁ rises through zero with an ε₂ under 2, or under 5 if that zero is sharp."], "structure": {"cell": {"a": 3.92, "c": 11.671}, "sites": [["W", "1a", 0, 0, 0], ["Pt", "1c", 0.5, 0.5, 0], ["Pt", "2e", 0, 0.5, 0.5], ["Pt", "2h", 0.5, 0.5, 0.333], ["Pt", "4i", 0, 0.5, 0.164], ["Zn", "2g", 0, 0, 0.3405]], "relaxed_in": "r²SCAN", "starting_structure": "a calculated one from the Alexandria database"}, "values": {"unscreened_plasma_energy_of_free_electrons_eV": 3.51, "least_unscreened_plasma_energy_over_polarisations_eV": 2.6, "polarisation_of_plasmon_and_onset": "across c", "lowest_plasmon_eV": null, "interband_onset_eV": null, "reflectance_percent": {"450 nm": 64, "550 nm": 66, "633 nm": 68, "650 nm": 67}, "permittivity_at_633_nm": {"ε1": -5.4, "ε2": 48}, "interband_ε2": {"0.5 eV": 57, "0.75 eV": 59, "1 eV": 50, "1.25 eV": 40, "1.5 eV": 44, "2 eV": 45, "3 eV": 20, "5 eV": 6.4}, "plasmonic_quality_−ε1/ε2_at_633_nm": 0.11, "colour_CIELAB": {"L*": 85, "a*": 2, "b*": 2, "C*": 3}, "sunlight_absorbed_by_an_opaque_piece_percent": 35, "daylight_through_a_10_nm_film_percent": 12, "width_of_hyperbolic_range_eV": 0.0, "absorption_of_a_small_sphere_in_water_um2_per_um3": {"400 to 700 nm": 9.2, "700 to 1350 nm": 2.8}, "mean_interband_ε2_from_800_to_2500_nm": 50}, "ground_state": {"method": "r²SCAN", "program": "dft", "energy_above_hull_meV_per_atom": 0, "magnetic_order": "none"}, "notes_on_the_results": {"notes": ["The free electrons' plasma energy is 3.51 eV (3.9 across c and 2.6 along c). The plasmon is given for light polarised across c, where the crystal conducts best. That polarisation's ε₁ first rises through zero at 0.57 eV, but with an ε₂ of 61 that is too damped to count as a plasmon. That polarisation has no plasmon up to 24 eV.", "For light polarised across c, the ε₂ of the transitions between bands is already over 1 at 0.3 eV, the lowest energy that is looked at, so no onset is given.", "The absorption of a small sphere of it in water has no strong, clear peak between 0.5 and 5 eV, but rises to 83 μm² per μm³ by 5 eV. The sphere's plasmon needs ε₁ near −3.5 and a small ε₂.", "From 7.48 eV to 8 eV, the highest that is looked at, ε₁ is negative for one polarisation and positive for another, and that is the widest of several such stretches. But to count as hyperbolic it has to be larger in size than ε₂ in both, and no such range is 0.05 eV wide. Within that stretch it comes nearest at 7.80 eV, where ε is 0.20 + 4.9i across c and −0.16 + 4.9i along c."]}, "run_times": {"this_property": ["r²SCAN single point with independent-particle optics (12 atoms, 324 k-points, 162-point k-mesh for the optics, 206 bands, k·p interpolation between the k-points): 3.0 min on 4 vCPUs (AMD EPYC)."]}}